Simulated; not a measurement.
{"step": "Co(PF2)(PF3)* → Co(PF2)* + PF3*", "face": "CoAl(110)", "about": "Part of a network of reactions for the thermal atomic layer deposition of CoAl on itself. The slab was cut from the crystal at rev-vdW-DF2's lattice (a = 2.839 Å), and is 6.2 Å thick, with its lowest 50% of atoms held and Al and Co outermost. It's the face that NiAl and RhAl have lowest in rev-vdW-DF2, and its surface energy is 5% above that of CoAl's own lowest, (210), at the middle of the film's range of chemical potentials. In rev-vdW-DF2's tests of this slab with Cl, CO and an adatom, a finer k-mesh than the energies' moved an energy of adsorption by up to 0.02 eV (0.8%), a wider cell (where the site was the same) by 0.006 eV (0.3%), and more held layers by 0.04 eV (1.9%), where the percentages are of those energies' mean size. The clean slab has no moment in rev-vdW-DF2, but r²SCAN+rVV10 has a magnetic state that is 41 meV an atom lower, which isn't used.", "method": "Plane-wave PAW DFT in our DFT code. rev-vdW-DF2 made the structures and vibrations, from starts that learned potentials proposed, and r²SCAN+rVV10, optB88-vdW and RPBE are single points on those structures. optB88-vdW is close kin to rev-vdW-DF2, so their agreement shows little, and RPBE has no dispersion, so it binds large fragments too weakly. A star marks what is adsorbed. Each fragment is alone in its cell on a clean face, where a film that grows is crowded and rough. Energies are electronic, with no zero-point energy unless they say so. The slab is Al32Co32, with its lowest 32 atoms held, in a cell of 0.91 nm² by 22.5 Å, with a dipole correction. Its k-mesh is 2×2 shifted for structures and 3×3 shifted for energies, which are extrapolated from a Gaussian smearing of 0.2 eV. Each energy had a search for lower electronic states. rev-vdW-DF2's also tested for a magnet, and the other methods have spin only where it found one. Wavenumbers are with the slab held still, so by the reduced mass the stretch of a bond to one of its atoms is too low, by up to about half where that atom is much the lighter. Reactants and products are each at their lowest found, and apart, from runs that aren't among those timed here. Atoms count as bonded within 1.22 times the sum of their covalent radii plus 0.1 Å, and hollows of different stacking aren't told apart.", "search": "The learned potential PET-MAD began 18 scans and 40 guesses with the bonds half made, and refined the lowest, which it also tried at 24 other places. Another learned potential climbed from 32 copies of the lowest tops. DFT tried 3 of the lowest paths, and a lower one may exist. Moves between sites and conformers are taken to be faster than the step. One calculator jumped between all these structures, which is the likely cause of any warning on its trajectory's energy.", "known_errors": ["Against 15 barriers of small molecules on Ru, Rh, Ir and NiAl, derived from measurements (three are those of functionals that match molecular beams, one of them RPBE), the mean absolute error was 0.41 eV (46% of the mean size) in rev-vdW-DF2, 0.50 (55%) in r²SCAN+rVV10, 0.35 (39%) in optB88-vdW and 0.16 (18%) in RPBE. On average rev-vdW-DF2 put the 7 from the gas 0.56 eV (77%) too low, the 5 splittings on the surface 0.29 eV (31%) too low and the 3 recombinations 0.28 eV (22%) too high. In rev-vdW-DF2, 29 differences between them of over 0.2 eV (0.87 on average) were 58% off, and 86% had the right sign. So rev-vdW-DF2 missed our pass mark (0.2 eV and 25%, with differences under 50% off and 85% right in sign). RPBE met it. Trends between faces are barely tested. No measured case had a halogen, a precursor or a large ligand, or was on Mo or a silicide.", "In all 26 whole reactions that were checked against tabulated enthalpies (of metal halides, carbonyls and RuO₄), all four methods put the way from the gaseous precursor to the film too far uphill, by a mean 1.6 to 1.9 eV a molecule (47% to 57% of the mean size). Their spread doesn't show this error, and how it's shared among the steps is unknown.", "A random 162 steps were searched again on PET-MAD alone, about three times as hard and from another seed. In rev-vdW-DF2 its top was over 0.1 eV lower (about 14% of a typical barrier) in 24, and that much higher in 11. Only 10 of the lower ones were converged saddles that lead to the products, and those were at most 0.5 eV lower.", "As a test of the program alone, VASP made r²SCAN+rVV10 single points on the same structures for 1099 steps of smaller fragments without spin. Its barriers differed from our DFT code's by a mean 0.004 eV (0.6% of their mean size), and by at most 0.03."], "outcome": "The top is a saddle that was converged on DFT's forces, with a negative curvature along its mode. DFT relaxations from its two sides gave the structures before and after it. Those could stop at 0.05 eV/Å, so either may be a shelf and no true minimum.", "top_above_the_reactants_eV": {"rev-vdW-DF2": 0.19, "optB88-vdW": 0.19, "RPBE": 0.26}, "reaction_energy_eV": {"rev-vdW-DF2": -0.07, "optB88-vdW": -0.04, "RPBE": -0.11, "signs": "agree"}, "rates": {"about": "By transition-state theory, at kT/h over the highest in free energy of the top and the two sides, with no tunnelling, diffusion or count of equivalent paths. Where two fragments meet, a constant is per site, and is to be multiplied by both coverages. The adsorbate's atoms vibrate harmonically on a rigid slab, with imaginary modes and those under 50 cm⁻¹ raised to that, which understates the entropy of what is loosely bound.", "°C": [200, 300, 400], "forward": {"rev-vdW-DF2_zero_point_change_to_the_top_eV": -0.03, "rev-vdW-DF2_prefactor_over_the_top_at_300_°C_per_s": "1.6e+12", "log10_rate_constant_per_s": {"rev-vdW-DF2": [10.5, 10.8, 11.1], "r²SCAN+rVV10": [12.3, 12.3, 12.3], "optB88-vdW": [10.5, 10.8, 11.1], "RPBE": [9.8, 10.2, 10.5], "range": [2.5, 2.1, 1.8], "range_without_RPBE": [1.8, 1.5, 1.2]}}, "backward": {"rev-vdW-DF2_zero_point_change_to_the_top_eV": 0.0, "rev-vdW-DF2_prefactor_over_the_top_at_300_°C_per_s": "2.5e+12", "log10_rate_constant_per_s": {"rev-vdW-DF2": [9.6, 10.1, 10.4], "r²SCAN+rVV10": [9.9, 10.4, 10.7], "optB88-vdW": [10.0, 10.5, 10.8], "RPBE": [8.5, 9.2, 9.7], "range": [1.5, 1.3, 1.1], "range_without_RPBE": [0.4, 0.4, 0.4]}}}, "in_rev-vdW-DF2": {"apart": {"Co(PF2)(PF3)*": "Co to 2 Al and 2 Co; P to 1 Co", "Co(PF2)*": "Co to 2 Al and 1 Co; P to 2 Al and 2 Co", "PF3*": "P to 1 Co"}, "along_the_path": {"before": {"eV_against_the_top_on_the_structures_mesh": -0.13, "parting_Co1–F4_Å": 2.23, "bonded": "Co to 2 Al and 1 Co; P to 1 Co; P to 1 Al and 1 Co"}, "top": {"eV_against_the_top_on_the_structures_mesh": 0.0, "parting_Co1–F4_Å": 2.26, "bonded": "Co to 1 Al and 2 Co; P to 1 Co (×2)"}, "after": {"eV_against_the_top_on_the_structures_mesh": -0.07, "parting_Co1–F4_Å": 3.2, "bonded": "Co to 2 Al and 2 Co; P to 1 Co (×2)"}}, "at_the_top": {"bonds_to_the_slab_Å": {"Co1–Co(s)": [2.24, 2.74], "Co1–Al(s)": [2.39], "P3–Co(s)": [2.04], "P7–Co(s)": [2.08]}, "own_bonds_Å": {"F2–P3": 1.59, "P3–F4": 1.66, "P3–F5": 1.58, "Co1–P7": 2.08, "F6–P7": 1.61, "P7–F8": 1.61}, "bader_charge_e": -0.57, "bader_charges_e": {"Co1": -0.12, "F2": -0.8, "P3": 2.15, "F4": -0.8, "F5": -0.8, "F6": -0.8, "P7": 1.41, "F8": -0.8}, "work_function_eV": {"clean": 5.0, "with_it": 5.18}, "d_band_centre_of_the_bonded_atoms_when_clean_eV": -0.72, "moment_of_the_cell_μB": 0.92, "largest_move_of_a_slab_atom_Å": 0.2, "wavenumbers_cm-1": "11 29 43 57 78 94 144 158 195 200 204 212 229 252 337 355 355 411 491 594 737 764 797 816", "structure_Å": "Co1 0.00 0.00 1.67; F2 3.54 -2.25 2.89; P3 2.25 -2.55 2.02; F4 1.33 -1.42 2.82; F5 1.72 -3.75 2.92; F6 -0.08 2.89 3.01; P7 0.75 1.91 2.05; F8 2.12 2.02 2.90; Al(s) 1.52 -0.35 -0.13; Co(s) 0.70 2.04 -0.02; Co(s) -1.07 -0.40 -0.25; Co(s) 2.30 -2.67 -0.01"}}, "doubts": ["Some of these results are doubtful; see the notes after them."], "notes_on_the_results": {"doubts": ["Co(PF2)* has a ligand that touches its Co only by another atom than the usual P, which is 2.84 Å away.", "Co(PF2)* has a moment, but r²SCAN+rVV10 would make the whole slab a magnet. So that method ran without spin, and its energy includes rev-vdW-DF2's change with spin, of -0.45 eV.", "On a rigid slab the saddle has no imaginary mode, so its lowest one is left out of the rates.", "The top has a moment, but r²SCAN+rVV10 would make the whole slab a magnet. So that method ran without spin, and its energy includes rev-vdW-DF2's change with spin, of -0.11 eV."]}, "run_times": ["a search for a fragment's poses with the learned potential PET-MAD (72 atoms): 565 s on 16 vCPUs (AMD EPYC).", "a search for a step's saddles with the learned potential PET-MAD (72 atoms): 1,446 s on 16 vCPUs (Intel Xeon).", "rev-vdW-DF2 search for a saddle and its ends in our DFT code, with the learned potential PET-MAD choosing the steps, 2 runs (72 atoms): 823 to 1,877 s each on 16 vCPUs (AMD EPYC, Intel Xeon).", "rev-vdW-DF2 relaxation of a slab in our DFT code (64 atoms): 17 s on 16 vCPUs (AMD EPYC).", "rev-vdW-DF2 single point on a slab in our DFT code, with a search for lower electronic states, 4 runs (64 to 72 atoms): 11 to 275 s each on 16 vCPUs (AMD EPYC, Intel Xeon).", "r²SCAN+rVV10 single point on a slab in our DFT code, with a search for lower electronic states, 2 runs (64 to 72 atoms): 62 to 195 s each on 16 vCPUs (AMD EPYC, Intel Xeon).", "optB88-vdW single point on a slab in our DFT code, with a search for lower electronic states, 2 runs (64 to 72 atoms): 23 to 1,151 s each on 16 vCPUs (AMD EPYC).", "RPBE single point on a slab in our DFT code, with a search for lower electronic states, 2 runs (64 to 72 atoms): 15 to 397 s each on 16 vCPUs (AMD EPYC).", "searches for saddles and their ends with a learned potential, and not DFT (72 atoms): 10 s on one shared H100.", "rev-vdW-DF2 force constants of an adsorbate by finite differences in our DFT code, 2 runs (72 atoms): 702 to 1,296 s each on 16 vCPUs (Intel Xeon)."]}